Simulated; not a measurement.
{"material": "amorphous As₃₂Se₄₃Te₂₅", "family": "selector and phase-change alloys", "design": {"base": "Se", "second": "Te", "second_percent": 25, "third": "As", "third_percent": 32, "fourth": null, "fourth_percent": 0}, "nominal_atomic_percent": {"As": 32.0, "Se": 43.0, "Te": 25.0}, "method": "One cell of this glass, which learned potentials quenched from the melt and DFT then relaxed. One cell's values scatter about the glass's. The melts were cooled under a load, which was chosen to bring six trial glasses near their measured densities. So fast a quench leaves more disorder than a real glass has, and the composition may really crystallise or unmix. VASP then calculated the cells in r²SCAN+rVV10 at one k-point, without spin. A cell counts as relaxed if no force is over 0.15 eV/Å. A learned potential proposes how the ions follow a strain or a field, and directions in which it slides are pinned. That can leave one cell's modulus a fifth too high. The moduli are Voigt's averages, an upper bound. Neighbours are counted within 0.4 Å of the sum of their covalent radii but not across four-membered rings, and their means are over the atoms. The mean bond length averages each kind of bond's median. The formation energy is from the elements' crystals and molecules, whose runs had their own cutoff and k-meshes, with no correction. The electrons' responses are plain r²SCAN's. The spectrum is of independent electrons on a finer mesh, with the empty bands raised by HSE06's shift. Tauc's line is fitted where α is 100,000 to 400,000 per cm. The index is at 1550 nm, from that spectrum alone. The index leaves out the defects' absorption, below the Tauc gap or under 0.25 eV in r²SCAN. A nearly gapless cell's index can be a fifth from the others'.", "check_against_measurements": {"summary": "Against measurements on chalcogenide films and glasses, this method's mean error, and its root-mean-square error in a change, were: density 3% low and 4% (32 cases, and 1 with no value); Young's modulus 14% low and 20% (32 cases); index 7% high and 11% (18 cases); dielectric constant κ 4% high and 24% (8 cases, and 2 with no value); Tauc gap 22% low and 29% (27 cases). Over amorphous materials of all sorts, they were 1% high and 2% for 50 bond lengths, and 1% high and 13% for 53 coordination numbers. Between like materials the Tauc gap did no better than predicting no change. There were too few cases to judge dielectric constant κ. No formation energy or thermal conductivity was compared.", "properties": {"density": {"bar": "met", "least_change_taken_as_resolved": "10%"}, "Young's modulus": {"bar": "missed, with an error in a change of 20%, against a bar of 13% and 44% for predicting no change", "least_change_taken_as_resolved": "22%"}, "refractive index": {"bar": "missed, with an error in a change of 11%, against a bar of 3.5% and 22% for predicting no change", "least_change_taken_as_resolved": "13%"}, "mean bond length": {"bar": "missed, with an error in a change of 2.7% among films, against a bar of 2% and 22% for predicting no change", "least_change_taken_as_resolved": "4%"}, "mean coordination number": {"bar": "missed, with an error in a change of 13% (15% among films), against a bar of 10% and 69% for predicting no change", "least_change_taken_as_resolved": "17%"}}, "failed": {"Tauc gap, between like materials": "an error in a change of 29%, against a bar of 9% and 24% for predicting no change"}}, "atoms_in_the_cell": {"As": 32, "Se": 43, "Te": 25}, "density_g_per_cm3": 4.808, "youngs_modulus_gpa": 15.43, "mean_coordination": 2.36, "mean_bond_length_angstrom": 2.522, "formation_energy_ev_per_atom": 0.02, "bulk_modulus_gpa": 14.208, "shear_modulus_gpa": 5.849, "failures": [], "structure_from_the_learned_potential": {"cubic_cell_side_angstrom": 14.532, "positions_angstrom": {"As": [[0.81, 12.212, 7.021], [6.044, 4.287, 10.126], [10.575, 0.124, 12.534], [5.16, 7.923, 14.225], [0.785, 9.35, 2.325], [9.458, 6.629, 5.905], [6.779, 4.013, 5.336], [11.784, 0.16, 8.244], [5.337, 0.887, 7.309], [1.582, 2.388, 0.622], [8.462, 14.309, 1.92], [9.422, 0.586, 8.893], [10.169, 0.109, 4.984], [3.256, 12.663, 6.709], [2.436, 6.602, 13.189], [1.45, 6.519, 4.75], [4.102, 5.229, 7.005], [0.896, 3.91, 6.499], [12.591, 8.115, 4.393], [7.885, 7.022, 11.031], [3.569, 0.782, 4.006], [3.127, 2.108, 9.603], [13.995, 11.861, 9.944], [13.478, 11.743, 3.884], [10.686, 0.847, 1.383], [0.355, 4.27, 11.361], [8.764, 7.937, 0.575], [3.048, 13.995, 0.542], [14.114, 7.82, 11.18], [6.317, 8.522, 9.679], [9.649, 3.0, 2.089], [7.363, 10.639, 10.532]], "Se": [[0.07, 6.908, 13.401], [2.539, 4.317, 12.4], [7.205, 8.993, 13.592], [11.344, 13.121, 6.447], [7.87, 8.685, 2.729], [11.747, 7.28, 11.399], [9.161, 4.278, 5.508], [0.404, 6.085, 9.753], [8.382, 3.108, 0.011], [12.172, 1.449, 11.308], [9.584, 13.444, 10.63], [3.825, 10.323, 6.568], [14.185, 11.347, 1.571], [0.444, 13.8, 8.814], [4.735, 0.59, 1.871], [8.032, 5.332, 9.242], [10.939, 6.216, 7.787], [4.293, 5.77, 9.339], [3.043, 1.711, 7.201], [2.717, 7.169, 6.736], [2.656, 6.15, 1.104], [13.971, 5.783, 5.834], [13.903, 2.664, 14.24], [4.393, 8.666, 11.105], [12.023, 12.954, 13.458], [0.748, 2.434, 9.81], [10.822, 6.556, 3.909], [6.354, 5.579, 12.193], [2.636, 1.212, 13.359], [0.815, 11.636, 11.922], [0.572, 10.041, 4.658], [1.17, 0.386, 1.922], [5.714, 0.304, 5.023], [12.038, 2.267, 7.047], [7.846, 1.872, 3.166], [2.542, 13.128, 4.407], [11.932, 0.248, 3.31], [0.762, 10.335, 8.571], [8.891, 12.955, 3.838], [2.189, 4.215, 4.461], [6.704, 2.863, 7.518], [6.073, 6.219, 5.98], [13.547, 7.692, 2.222]], "Te": [[14.414, 13.796, 12.896], [11.557, 5.835, 0.546], [3.586, 11.214, 2.191], [10.935, 9.65, 11.642], [6.121, 14.394, 10.693], [3.331, 9.89, 14.259], [10.151, 4.468, 13.193], [9.019, 11.941, 14.316], [4.172, 4.103, 1.251], [11.236, 10.373, 4.152], [5.09, 11.183, 11.785], [10.166, 2.72, 10.284], [6.348, 11.64, 1.381], [10.808, 10.27, 8.765], [7.992, 10.106, 6.691], [3.389, 14.086, 10.293], [13.088, 3.863, 1.827], [6.745, 5.328, 1.567], [7.083, 12.16, 8.404], [5.496, 7.762, 2.416], [12.437, 8.306, 7.835], [14.059, 1.887, 5.538], [6.02, 13.364, 13.689], [10.684, 9.781, 0.442], [5.822, 10.505, 5.004]]}}, "structure_relaxed_by_dft": {"cubic_cell_side_angstrom": 14.585, "positions_angstrom": {"As": [[0.747, 12.364, 7.231], [6.184, 4.321, 10.101], [10.704, 0.172, 12.505], [5.264, 7.88, 14.499], [0.614, 9.835, 2.363], [9.724, 6.54, 5.761], [6.901, 4.04, 5.357], [11.773, 0.02, 8.1], [5.395, 0.965, 7.44], [1.546, 2.528, 0.709], [8.357, 14.465, 1.765], [9.483, 0.533, 8.916], [10.006, 0.179, 4.847], [3.207, 12.733, 6.842], [2.589, 6.63, 13.256], [1.702, 6.329, 4.534], [4.31, 5.249, 6.936], [0.851, 3.842, 6.462], [12.603, 8.144, 4.198], [7.964, 7.025, 11.164], [3.458, 0.714, 4.207], [3.113, 2.019, 9.817], [14.005, 11.735, 10.171], [13.203, 11.835, 4.225], [10.653, 0.876, 1.337], [0.504, 4.362, 11.48], [8.862, 8.095, 0.72], [2.827, 14.069, 0.747], [14.318, 7.861, 11.18], [6.419, 8.553, 9.785], [9.661, 3.056, 2.106], [7.472, 10.707, 10.604]], "Se": [[0.197, 6.892, 13.378], [2.705, 4.306, 12.486], [7.253, 9.017, 13.755], [10.866, 13.128, 6.37], [7.925, 8.839, 2.913], [11.928, 7.334, 11.312], [9.299, 4.199, 5.434], [0.659, 6.126, 9.809], [8.501, 3.258, 14.549], [12.312, 1.403, 11.207], [9.639, 13.48, 10.681], [3.626, 10.346, 6.788], [13.896, 11.808, 1.885], [0.349, 13.795, 9.173], [4.579, 0.577, 2.052], [8.165, 5.412, 9.287], [11.288, 6.068, 7.552], [4.371, 5.75, 9.278], [3.152, 1.87, 7.377], [2.773, 7.046, 6.63], [2.784, 6.212, 1.124], [14.173, 5.771, 5.518], [13.956, 2.735, 14.28], [4.551, 8.809, 11.289], [12.113, 13.098, 13.593], [0.76, 2.447, 9.985], [10.946, 6.461, 3.656], [6.323, 5.608, 12.187], [2.644, 1.235, 13.583], [0.789, 11.487, 12.135], [0.338, 10.124, 4.76], [1.007, 0.542, 2.037], [5.659, 0.326, 5.145], [12.053, 2.141, 6.939], [7.664, 2.02, 2.94], [2.469, 13.096, 4.53], [11.855, 0.128, 3.253], [0.711, 10.348, 8.617], [8.666, 13.123, 3.707], [2.335, 3.977, 4.511], [6.932, 2.838, 7.523], [6.353, 6.287, 6.032], [13.616, 8.004, 2.008]], "Te": [[14.544, 13.739, 13.007], [11.671, 5.976, 0.289], [3.575, 11.111, 2.18], [11.052, 9.683, 11.358], [5.941, 14.332, 10.896], [3.339, 9.769, 14.313], [10.255, 4.467, 13.082], [8.993, 12.055, 14.321], [4.304, 4.177, 1.407], [11.048, 10.294, 4.268], [5.123, 11.388, 11.69], [10.277, 2.689, 10.242], [6.28, 11.598, 1.396], [11.0, 10.108, 8.454], [7.838, 10.05, 6.724], [3.19, 14.016, 10.318], [12.984, 3.995, 1.717], [6.846, 5.411, 1.475], [7.198, 12.148, 8.411], [5.624, 7.776, 2.624], [12.77, 8.182, 7.686], [14.096, 1.849, 5.414], [5.879, 13.399, 13.874], [10.717, 9.961, 0.375], [5.566, 10.437, 5.144]]}}, "run_times": ["melt and quench on a learned NEP in LAMMPS, and an anneal on PET-MAD-S 1.6, 6 runs (100 atoms): 900 to 1,606 s each on 4 vCPUs (AMD EPYC).", "r²SCAN+rVV10 relaxation in VASP, 6 runs (100 atoms): 725 to 2,172 s each on 16 vCPUs (AMD EPYC, Intel Xeon).", "r²SCAN response to a field in VASP, with no result, 2 runs: 65 to 121 s each on 16 vCPUs (AMD EPYC, Intel Xeon).", "r²SCAN+rVV10 elastic constants in VASP, with no result: 863 s on 16 vCPUs (Intel Xeon).", "HSE06 levels in VASP, 4 runs (100 atoms): 181 to 607 s each on 16 vCPUs (AMD EPYC, Intel Xeon).", "r²SCAN optical spectrum in VASP, 4 runs (100 atoms): 462 to 803 s each on 16 vCPUs (AMD EPYC).", "r²SCAN response to a field in VASP, 2 runs (100 atoms): 1,905 to 2,498 s each on 16 vCPUs (AMD EPYC).", "r²SCAN+rVV10 force constants in VASP, 2 runs (100 atoms): 461 to 490 s each on 16 vCPUs (AMD EPYC).", "r²SCAN+rVV10 elastic constants in VASP, 5 runs (100 atoms): 676 to 1,705 s each on 16 vCPUs (AMD EPYC)."]}